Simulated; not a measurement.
{"formula": "K3Ac2BiSe6", "space_group": "C2/m", "property": "Bader charges", "method": {"name": "r²SCAN+rVV10, with Bader's analysis of the density", "program": "our DFT code", "known_error": "In our tests on over 100 crystals, our DFT code's and VASP's mean charges of an element differed by 0.01 e in the median, and by about 0.3 e at most, in perchlorates, where our DFT code's match a calculation with all the electrons."}, "notes": ["A Bader charge is not an oxidation state: in a salt it's usually smaller, and in an alloy it also counts how the atoms share the space.", "Our own script averages the atoms' charges, and gives any maximum of the density on a bond between two like atoms of a non-metal or metalloid to those atoms.", "The values leave out spin–orbit coupling.", "The remaining notes are on the crystal's structure and ground state.", "Without spin–orbit coupling, the gap in r²SCAN+rVV10 of a compound of Pb, Bi or Po can be far wider than the real one, as it is in PbTe and Bi₂Te₃.", "With spin–orbit coupling a gap in r²SCAN+rVV10 is usually too narrow, so it needn't be nearer the real one than the gap without."], "structure": {"cell": {"a": 7.715, "b": 13.362, "c": 8.024, "beta": 108.72}, "sites": [["K", "2a", 0, 0, 0], ["K", "4g", 0, 0.3337, 0], ["Bi", "2d", 0, 0.5, 0.5], ["Ac", "4h", 0, 0.1667, 0.5], ["Se", "4i", 0.2518, 0, 0.7196], ["Se", "8j", 0.2344, 0.3392, 0.7206]], "relaxed_in": "r²SCAN+rVV10", "starting_structure": "a calculated one from the Alexandria database"}, "values": {"mean_charges_e": {"K": 0.8, "Bi": 1.2, "Ac": 2.0, "Se": -1.27}, "mean_basin_volumes_Å3": {"K": 22.0, "Bi": 24.6, "Ac": 26.0, "Se": 41.5}}, "ground_state": {"method": "r²SCAN+rVV10", "program": "our DFT code", "energy_above_hull_meV_per_atom": 6, "magnetic_order": "none"}, "run_times": {"this_property": ["Our DFT code, r²SCAN+rVV10 single point with Bader charges (12 atoms, 96 k-points): 10 s on 16 vCPUs (AMD EPYC)."]}}